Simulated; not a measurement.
{"formula": "BaTm2CuO5", "space_group": "Pnma", "property": "relaxed structure and ground state", "method": {"name": "revPBE+D3", "program": "our DFT code", "in_general": "The crystal is relaxed with density functional theory in our DFT code, a plane-wave PAW code, using revPBE+D3, with spin. That is revPBE, a GGA functional, with the D3(BJ) correction for dispersion forces. DFT starts from a learned potential's guess (PET-MAD or PET-OMat) where that lies near the starting structure, and from the starting structure too where the guess goes far. A few collinear magnetic orders are tried wherever a moment survives, and the relaxation keeps the starting symmetry unless such an order lowers it. All this is at 0 K, for perfectly ordered crystals, without zero-point energy, spin–orbit coupling or a Hubbard U.", "caveats": ["Tm's empty 4f level may really lie below the conduction band, and narrow the gap.", "Holding 4f in the core can leave false steps in formation energy against La and Lu, which keep it in the valence. We haven't measured them in revPBE+D3. A frozen 4f shell overstates the lanthanides' contraction. In our r²SCAN tests against measured cells, insulators' volumes were typically 2% too large with Pr or Nd and 1 to 2% too small with Dy to Tm, against 0.5% too large with Y, La or Lu.", "Our PAW files hold the 4f electrons of Tm in the core, as those of a trivalent ion, so its 4f moments and levels are left out unless a method treats that shell by name."]}, "notes": ["Tm is calculated as trivalent, with its 4f electrons held in the core, so their moment and levels are left out. Its PAW file is pslibrary's, regenerated by Quantum ESPRESSO 7.5's atomic code with an added f projector that was set by agreement with VASP."], "values": {"volume_Å3_per_atom": 13.23, "density_g_per_cm3": 8.63, "formation_energy_eV_per_atom": -2.733, "band_gap_eV": 0.88, "least_direct_gap_eV": 0.88, "magnetic_order_without_4f_moments": "antiferromagnetic", "net_spin_moment_without_4f_moments_μB_per_formula_unit": 0.0, "largest_atomic_spin_moment_without_4f_moments_μB": 0.55}, "structure": {"cell": {"a": 12.032, "b": 5.608, "c": 7.061}, "sites": [["Ba", "4c", 0.0951, 0.25, 0.0711], ["Tm", "4c", 0.2123, 0.25, 0.6161], ["Tm", "4c", 0.426, 0.25, 0.898], ["Cu", "4c", 0.3389, 0.25, 0.2834], ["O", "4c", 0.3996, 0.25, 0.585], ["O", "8d", 0.067, 0.5038, 0.6625], ["O", "8d", 0.2269, 0.0018, 0.3592]], "relaxed_in": "revPBE+D3", "starting_structure": "a calculated one from the Materials Project", "before_relaxation": {"space_group": "Pnma", "cell": {"a": 12.129, "b": 5.649, "c": 7.139}, "sites": [["Ba", "4c", 0.0961, 0.25, 0.0691], ["Tm", "4c", 0.213, 0.25, 0.6134], ["Tm", "4c", 0.4261, 0.25, 0.8972], ["Cu", "4c", 0.3392, 0.25, 0.2818], ["O", "4c", 0.3989, 0.25, 0.5869], ["O", "8d", 0.0682, 0.5034, 0.6592], ["O", "8d", 0.2277, 0.0021, 0.3574]]}}, "notes_on_the_results": {"notes": ["Relaxed BaTm₂CuO₅: space group Pnma, 36 atoms in the primitive cell, 13.23 Å³ per atom, 8.63 g/cm³", "Neighbours: Ba has 11 O at 2.60 to 3.23 Å and 2 Cu at 3.25 and 3.29 Å. Tm1 has 7 O at 2.26 to 2.34 Å. Tm2 has 7 O at 2.23 to 2.34 Å and 1 Cu at 2.92 Å. Cu has 5 O (2 at 1.98, 2 at 2.01 and 1 at 2.25 Å) and 2 Tm at 2.80 and 2.92 Å [CuO₅ square pyramid]. O1 has 2 Tm at 2.23 and 2.26 Å, 1 Cu at 2.25 Å and 3 Ba (1 at 2.60 and 2 at 2.81 Å). O2 and O3 have 1 Cu at 1.98 to 2.01 Å, 3 Tm at 2.25 to 2.34 Å and 2 Ba at 2.93 to 3.23 Å. The shortest Tm–Tm distance is 3.25 Å, Ba–Tm 3.51 Å and Ba–Ba 3.76 Å.", "Formation energy: −2.733 eV per atom, from bcc Ba (space group Im-3m), hcp Tm (space group P6_3/mmc), fcc Cu (space group Fm-3m) and O₂ molecules.", "Holding 4f in the core can leave false steps in formation energy against La and Lu, which keep it in the valence. We haven't measured them in revPBE+D3. A frozen 4f shell overstates the lanthanides' contraction. In our r²SCAN tests against measured cells, insulators' volumes were typically 2% too large with Pr or Nd and 1 to 2% too small with Dy to Tm, against 0.5% too large with Y, La or Lu. Tm's empty 4f level may really lie below the conduction band, and narrow the gap.", "Magnetism: antiferromagnetic, with no net moment. Spins are opposed in half of the Cu–Cu pairs at 4.99 Å and in all at 5.61 Å. The spins form alternating (011) layers, 4.4 Å apart. The moments within atomic spheres, whose radii are about 0.4 of each atom's shortest bond and so grow with it, are Cu ±0.55, O2 ±0.09, O3 ±0.09 μB. Tm's 4f moment is left out, since its 4f electrons are held in the core.", "This is the lowest state found from 14 collinear starts. On the structure relaxed from parallel spins, rougher runs with fewer k-points give the states these energies in meV per Cu, by the share of Cu–Cu pairs that are opposed: this order (half at 4.99 Å, half at 5.68 Å, none at 6.03 Å and all at 7.06 Å), −19.9; half at 4.99 Å, half at 5.68 Å, none at 6.03 Å and none at 7.06 Å, −19.9; none at 4.99 Å, all at 5.68 Å, all at 6.03 Å and none at 7.06 Å, −15.3; half at 4.99 Å, half at 5.68 Å, half at 6.03 Å and all at 7.06 Å, −14.3; all at 4.99 Å, none at 5.68 Å, all at 6.03 Å and none at 7.06 Å, −12.5; parallel, 0. With the full k-points, and relaxed only where that promised a gain, this state lies 21 meV per Cu below parallel spins. Relaxing this order promised next to no gain, so its structure is the one to which the parallel start relaxed. The list leaves out further states, from −14.3 up.", "Band gap (revPBE+D3): 0.88 eV, direct. That is in the zone of the magnetic cell, which is twice as large as the crystal's primitive cell and folds its bands."]}, "run_times": {"this_calculation": ["The learned potential PET-OMat, first guess at the structure, which DFT may not use (36 atoms): 10 s on 4 vCPUs (AMD EPYC).", "Our DFT code, revPBE+D3 single point, 11 runs (36 atoms): from 13 s (24 k-points, light settings) to 81 s (24 k-points, spin-polarised) on 4 vCPUs (AMD EPYC), summing to 8.3 min.", "Our DFT code, revPBE+D3 single point, 12 runs (spin-polarised): from 19 s (72 atoms, 12 k-points, light settings) to 2.2 min (72 atoms, 48 k-points) on 16 vCPUs, summing to 8.2 min.", "Our DFT code, revPBE+D3 relaxation (36 atoms, 48 k-points, spin-polarised, 7 steps): 3.8 min on 16 vCPUs (Intel Xeon).", "Our DFT code, revPBE+D3 single point with band energies, 3 runs (72 atoms, 48 k-points, spin-polarised): from 2.4 min (bands at 10 k-points) to 12 min (bands at 47 k-points) on 16 vCPUs, summing to 17 min.", "s-dftd3, D3 dispersion energies at several volumes (36 atoms): 1 s on 4 vCPUs (AMD EPYC).", "Together these used 8.3 vCPU-hours."]}}